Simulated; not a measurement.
{"formula": "Nb2Ru3Ge2", "space_group": "R3m", "property": "surface energy and band edges", "of": {"face": "(0 0 0 1)", "terminations": ["Ge, with Ru at 1.00 Å and Nb at 1.71 Å beneath it as cut", "Nb, with Ru at 1.01 Å and Ge at 1.68 Å beneath it as cut"]}, "method": {"name": "r²SCAN on a slab", "program": "dft"}, "notes": ["The cut breaks 18.8 Nb–Ge (2.92 Å), 6.3 Nb–Ru (2.56 Å) and 6.3 Ru–Ge (2.56 Å) bonds per nm², for the two new faces together.", "The slab's two sides differ, so its energy and stress are their means, and any pair of numbers is in the order of the terminations.", "The slab is bare and stoichiometric. A learned potential (PET-OMat) chose its cut.", "The remaining notes are on the crystal's structure and ground state.", "In an intermetallic compound, boride, carbide or silicide of a transition metal, the gap in r²SCAN can be too wide as well as too narrow."], "caution": "Some of these results are doubtful; see the notes after them.", "structure": {"cell": {"a": 4.29, "c": 20.887}, "sites": [["Nb", "3a", 0, 0, 0], ["Nb", "3a", 0, 0, 0.4899], ["Ru", "3a", 0, 0, 0.1223], ["Ru", "3a", 0, 0, 0.6185], ["Ru", "3a", 0, 0, 0.8713], ["Ge", "3a", 0, 0, 0.2527], ["Ge", "3a", 0, 0, 0.7411]], "relaxed_in": "r²SCAN", "starting_structure": "a calculated one from the Open Quantum Materials Database", "slab": {"atoms": 21, "thickness_A": 20.9, "surface_cell": {"a": 4.29, "b": 4.29, "gamma": 120.0}}}, "values": {"mean_surface_energy_J_per_m2": null, "ionisation_energy_eV": null, "electron_affinity_eV": null}, "ground_state": {"method": "r²SCAN", "program": "dft", "energy_above_hull_meV_per_atom": 0, "magnetic_order": "none"}, "notes_on_the_results": {"notes": ["As cut, the slab seems to have an electric field inside, from a polar cut or from charge that passes between its sides, and it wasn't relaxed. Another termination of this face needn't have one. Such a field tilts a slab's levels, and makes its energy depend on its thickness. So its figures are unreliable, and none is given as a value."], "on_the_method": {"known_error": "None applies, since it gives no value."}}, "run_times": {"this_property": ["The learned potential PET-OMat, first guess at the structure, which DFT may not use (7 atoms): 9 s on 4 vCPUs (Intel Xeon).", "The learned potential PET-OMat, screening and relaxations of candidate slabs, 5 runs (at most 128 atoms): from 35 s (1 face) to 3.9 min (14 faces) on 16 vCPUs, summing to 7.0 min.", "r²SCAN single point, 14 runs: from 15 s (7 atoms, 245 k-points) to 5.0 min (7 atoms, 1,872 k-points) on 4 vCPUs, summing to 19 min.", "r²SCAN single point, 33 runs: from 12 s (14 atoms, 192 k-points) to 6.7 min (84 atoms, 56 k-points, cell with vacuum) on 16 vCPUs, summing to 60 min.", "r²SCAN relaxation in a fixed cell, 15 runs (cell with vacuum): from 34 s (28 atoms, 18 k-points, 7 steps) to 4.9 min (84 atoms, 25 k-points, 7 steps) on 16 vCPUs, summing to 28 min.", "HSE06 single point with band energies (7 atoms, 196 k-points, bands at 4 k-points): 24 s on 16 vCPUs (AMD EPYC).", "r²SCAN single point with band energies (7 atoms, 196 k-points, bands at 1 k-point): 9 s on 4 vCPUs (AMD EPYC).", "HSE06 single point, 5 runs (cell with vacuum): from 2.2 min (28 atoms, 15 k-points) to 8.1 min (56 atoms, 9 k-points) on 16 vCPUs (AMD EPYC), summing to 21 min.", "Together these used 32 vCPU-hours.", "These runs were for 8 cuts of its faces together."]}}